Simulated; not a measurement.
{"formula": "Mg3ZnO4", "space_group": "Cm", "property": "thermal expansion", "method": {"name": "the quasi-harmonic approximation to first order (Grüneisen's relation), by finite displacements in r²SCAN", "program": "The DFT code for the forces and stresses, with our own scripts for the phonons and their sums", "known_error": "In our test of r²SCAN on 31 insulators without moments, mostly simple and all bonded in three dimensions, the mean coefficient near 300 K was typically 9% from the measured one, and nine in ten were within 20%, while the seven whose axes were compared, all uniaxial, were typically 1 × 10⁻⁶/K off along an axis and 4 at worst, which a crystal that expands more may exceed."}, "notes": ["The phonons are frozen waves at 10 special wavevectors, in supercells of up to 32 atoms, with the crystal pulled and pushed by up to 0.8%.", "The modes and the stiffness are kept as at 0 K, so above 300 K a real crystal's coefficient usually rises further than these do.", "The full quasi-harmonic approximation, which lets the crystal soften as it swells and here, as a simplification, takes each frequency as a straight line in the strain, tends to overshoot in insulators.", "The listed modes are at the volume of 0 K, and their Grüneisen parameters are for pressure from all sides. A single mode's is less sure than a group's, above all at a low frequency.", "Left out are defects, melting and other changes of phase, and any anharmonicity beyond the modes' shift with strain.", "A mean coefficient is over the directions, and at one temperature unless a range is named. The bulk moduli are Reuss's bound. Those at 0 and 300 K are the static lattice's at those temperatures' volumes, so they have only the softening that comes from swelling. The modes are grouped by frequency, and their Grüneisen parameters are weighted by heat capacity. Those, the thermal pressures and any compliances are at the volume of 0 K with zero-point motion, and the mean coefficient is the thermal pressure over three times the modulus there.", "Wavevectors q are in the reciprocal axes of the conventional cell.", "The remaining notes are on the crystal's structure and ground state.", "The gap in r²SCAN is typically 20 to 30% too narrow, by our tests."], "caution": "The crystal's structure or ground state is in some doubt; see the notes after the results.", "structure": {"cell": {"a": 11.656, "b": 3.274, "c": 5.655, "beta": 119}, "sites": [["Mg", "2a", 0, 0, 0], ["Mg", "2a", 0.2488, 0, 0.915], ["Mg", "2a", 0.498, 0, 0.5028], ["Zn", "2a", 0.7461, 0, 0.4172], ["O", "2a", 0.0554, 0, 0.723], ["O", "2a", 0.3032, 0, 0.3046], ["O", "2a", 0.5503, 0, 0.2197], ["O", "2a", 0.8053, 0, 0.8086]], "relaxed_in": "r²SCAN", "starting_structure": "an ordered model of a disordered alloy, made by putting other elements into a structure from the Materials Project or the Crystallography Open Database and relaxing it with the learned potential PET-OMat"}, "values": {"mean_linear_expansion_at_300_K_1e-6_per_K": 4.7, "expansion_by_axis_at_300_K_1e-6_per_K": {"a": 2.2, "b": 6.4, "c": 7.1}, "principal_expansions_at_300_K_1e-6_per_K": [0.8, 6.4, 7.1], "mean_linear_expansion_by_temperature_1e-6_per_K": {"100 K": -0.1, "200 K": 2.7, "300 K": 4.7, "400 K": 5.8, "500 K": 6.5, "700 K": 7.1, "1000 K": 7.4, "1300 K": 7.5}, "mean_linear_expansion_from_300_to_1000_K_1e-6_per_K": 6.7, "fully_quasi_harmonic_expansion_at_300_K_1e-6_per_K": 4.8, "mean_gruneisen_parameter_at_300_K": 0.68, "mean_frequency_by_third_of_the_modes_cm-1": {"lowest": 179, "middle": 411, "highest": 550}, "gruneisen_parameter_by_third_of_the_modes": {"lowest": -0.2, "middle": 1.2, "highest": 1.5}, "part_of_mean_expansion_by_third_of_the_modes_1e-6_per_K": {"lowest": -0.6, "middle": 2.7, "highest": 2.7}, "thermal_pressure_at_300_K_MPa_per_K": 1.8, "zero_point_swelling_percent_of_volume": 0.87, "volume_at_300_K_Å3_per_atom": 11.92, "density_at_300_K_g_per_cm3": 3.52, "static_bulk_modulus_GPa": 128, "bulk_modulus_at_0_K_GPa": 124, "bulk_modulus_at_300_K_GPa": 123, "heat_capacity_at_constant_pressure_at_300_K_J_per_K_mol_atoms": 18.7, "specific_heat_at_300_K_J_per_g_K": 0.739, "calculated_wavevectors": [{"at": "q = (0, 0, 1/4)", "percent_of_zone": 6.2, "modes_as_cm-1_and_gruneisen_parameter": [[58, -1.5], [61, -0.7], [119, 0.8], [139, -0.3], [142, -1.2], [190, 0.3], [192, -0.07], [210, -0.06], [221, -0.05], [347, 0.87], [353, 1.0], [412, 2.04], [420, 1.05], [435, 1.34], [489, 1.54], [499, 1.45], [511, 1.59], [523, 1.84], [531, 1.87], [534, 1.88], [543, 1.03], [561, 1.2], [592, 1.13], [679, 1.09]]}, {"at": "q = (1/2, 0, −1/4)", "percent_of_zone": 6.2, "modes_as_cm-1_and_gruneisen_parameter": [[58, -1.6], [61, -0.8], [119, 0.8], [140, -0.3], [142, -1.3], [191, -0.09], [192, 0.39], [208, -0.07], [222, -0.05], [343, 1.13], [358, 0.82], [412, 2.05], [416, 1.07], [438, 1.25], [492, 1.48], [499, 1.55], [512, 1.59], [523, 1.83], [531, 1.92], [533, 1.85], [543, 1.01], [560, 1.18], [591, 1.14], [680, 1.09]]}, {"at": "q = (1, 0, −1/4)", "percent_of_zone": 6.2, "modes_as_cm-1_and_gruneisen_parameter": [[94, -0.3], [112, 0.0], [133, -0.7], [145, 0.3], [159, -0.2], [177, 0.24], [200, 0.49], [236, 0.1], [268, 0.55], [308, 1.0], [336, 0.65], [381, 1.13], [412, 2.03], [449, 1.39], [483, 1.57], [500, 1.34], [517, 1.6], [523, 1.82], [530, 1.86], [532, 1.45], [534, 1.9], [593, 1.0], [607, 1.09], [649, 0.97]]}, {"at": "q = (1/2, 0, 1/4)", "percent_of_zone": 6.2, "modes_as_cm-1_and_gruneisen_parameter": [[95, -0.2], [111, 0.0], [131, -0.7], [146, 0.3], [161, -0.2], [173, 0.08], [205, 0.7], [236, 0.1], [274, 0.57], [297, 0.79], [333, 0.78], [391, 1.05], [412, 2.02], [445, 1.49], [486, 1.51], [494, 1.39], [518, 1.57], [523, 1.83], [530, 1.84], [533, 1.45], [535, 1.92], [595, 1.0], [607, 1.1], [647, 0.97]]}, {"at": "q = (1/4, 1/4, 1/4)", "percent_of_zone": 12.5, "modes_as_cm-1_and_gruneisen_parameter": [[103, -1.4], [110, -0.6], [150, -0.6], [169, 0.0], [188, -0.02], [226, -0.04], [257, 0.33], [283, 0.64], [306, 0.48], [331, 0.87], [351, 1.04], [399, 1.14], [429, 1.38], [462, 1.69], [485, 1.54], [492, 1.55], [504, 1.54], [524, 1.56], [527, 1.78], [531, 1.5], [540, 1.73], [564, 1.21], [578, 1.2], [644, 1.12]]}, {"at": "q = (1/4, 1/4, −1/4)", "percent_of_zone": 12.5, "modes_as_cm-1_and_gruneisen_parameter": [[91, -1.2], [109, -0.1], [141, -1.2], [157, -0.8], [171, 0.02], [201, 0.01], [251, 0.59], [293, 0.27], [304, 0.47], [340, 0.92], [363, 1.15], [417, 1.12], [433, 1.2], [458, 1.69], [484, 1.64], [491, 1.39], [504, 1.68], [514, 1.25], [527, 1.82], [537, 1.72], [541, 1.63], [556, 1.29], [563, 1.24], [657, 1.14]]}, {"at": "q = (3/4, 1/4, −1/4)", "percent_of_zone": 12.5, "modes_as_cm-1_and_gruneisen_parameter": [[102, -1.3], [110, -0.6], [146, -0.6], [173, -0.1], [189, 0.09], [226, -0.08], [257, 0.3], [279, 0.7], [303, 0.45], [341, 0.93], [352, 0.96], [396, 1.1], [431, 1.37], [456, 1.68], [477, 1.59], [498, 1.49], [502, 1.65], [524, 1.54], [527, 1.72], [533, 1.56], [540, 1.71], [562, 1.24], [579, 1.19], [647, 1.11]]}, {"at": "q = (3/4, 1/4, 1/4)", "percent_of_zone": 12.5, "modes_as_cm-1_and_gruneisen_parameter": [[129, -0.1], [142, -0.1], [149, 0.2], [181, -0.18], [206, -0.32], [215, 0.01], [267, 0.37], [289, 0.58], [307, 0.94], [329, 0.81], [331, 0.81], [377, 1.01], [437, 1.5], [457, 1.69], [479, 1.41], [493, 1.53], [505, 1.52], [518, 1.59], [526, 1.81], [531, 1.69], [539, 1.81], [581, 1.17], [607, 1.1], [617, 1.09]]}, {"at": "q = (1/2, 1/2, −1/4)", "percent_of_zone": 12.5, "modes_as_cm-1_and_gruneisen_parameter": [[126, -1.2], [142, -0.2], [163, -0.1], [183, -0.72], [211, -0.29], [253, 0.14], [260, 0.07], [280, 0.21], [328, 0.84], [385, 1.0], [409, 0.99], [435, 1.25], [447, 1.37], [469, 1.55], [486, 1.51], [498, 1.67], [504, 1.5], [513, 1.48], [529, 1.72], [530, 1.67], [538, 1.6], [546, 1.4], [564, 1.24], [576, 1.16]]}, {"at": "q = (0, 1/2, 1/4)", "percent_of_zone": 12.5, "modes_as_cm-1_and_gruneisen_parameter": [[126, -1.1], [139, -0.3], [164, -0.1], [188, -0.57], [209, -0.38], [250, 0.02], [257, 0.16], [286, 0.23], [328, 0.82], [387, 0.96], [402, 1.13], [442, 1.14], [446, 1.38], [472, 1.55], [483, 1.48], [497, 1.65], [503, 1.6], [513, 1.45], [527, 1.69], [532, 1.75], [539, 1.59], [546, 1.36], [565, 1.24], [576, 1.16]]}]}, "ground_state": {"method": "r²SCAN", "program": "dft", "energy_above_hull_meV_per_atom": 82, "magnetic_order": "none"}, "notes_on_the_results": {"notes": ["As a check, a set that samples the zone more coarsely (2 special wavevectors, in supercells of up to 32 atoms) gives a mean coefficient of 5.0 × 10⁻⁶/K and a mean Grüneisen parameter of 0.71. In one direction the two sets' coefficients differ by up to 0.7 × 10⁻⁶/K. Both sets were chosen by the learned potentials PET-OMAD and PET-MAD, which give 3.5 and 4.4 × 10⁻⁶/K for the mean coefficient, on structures that the potentials relaxed and DFT didn't.", "In the coarser set of wavevectors, the Grüneisen parameters of the groups of modes differ by up to 0.11, and their mean frequencies by up to 2%.", "Modes with a negative Grüneisen parameter cancel 16% of what the rest adds to the mean coefficient. In the coarser set that share is 13%.", "In so low a symmetry the expansion's principal directions needn't be the cell's axes. That of the lowest coefficient lies at 29° to a, 90° to b and 90° to c, and that of the highest at 61° to a, 90° to b and 0° to c. At the rate that holds at 300 K, β changes by +0.15° for each 1000 K.", "In DFT the crystal has no imaginary mode at the wavevectors that were calculated for these numbers, near the volume that zero-point motion gives it. It is stable throughout the zone in the learned potentials PET-OMAD, PET-MAD and PET-OMat, on structures that the potentials relaxed and DFT didn't.", "A separate calculation of its harmonic spectrum, by frozen waves, found no imaginary mode at its own wavevectors.", "The remaining notes are on the crystal's structure and ground state.", "Another structure of this formula, one from the Materials Project in space group Pm-3m, lies 60 meV per atom below the crystal."]}, "run_times": {"this_property": ["The learned potential PET-OMAD, relaxation, and quasi-harmonic phonons in supercells (8-atom unit cell): 66 s on 4 vCPUs (AMD EPYC).", "The learned potential PET-MAD, relaxation, and quasi-harmonic phonons in supercells (8-atom unit cell): 79 s on 4 vCPUs (AMD EPYC).", "The learned potential PET-OMat, relaxation, and quasi-harmonic phonons in supercells (8-atom unit cell): 76 s on 4 vCPUs (AMD EPYC).", "r²SCAN single point, 60 runs (8 atoms, 240 k-points): 9 to 24 s each on 4 vCPUs (AMD EPYC), summing to 14 min.", "r²SCAN single point, 2048 runs (32 atoms): from 9 s (40 k-points, 527 eV cutoff) to 34 s (48 k-points) on 16 vCPUs (AMD EPYC), summing to 9.6 h.", "Together these used 154 vCPU-hours."]}}